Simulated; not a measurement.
{"formula": "C9H11N3O2", "space_group": "Cc", "property": "relaxed structure and formation energy", "method": {"name": "r²SCAN+rVV10", "program": "dft", "known_error": "On molecular and organic crystals with hydrogen in our tests, none with a Hubbard U, it put 14 formation energies 0.1 eV per atom below their measured enthalpies, and made volumes 5% too small, on average. Its competing phases and elements may have used any of our builds. Put on one zero, their energies agreed within 0.13 meV per atom in nine of ten, but about one magnetic run in fifty ended in another state."}, "notes": ["DFT took every step of the relaxation. No distortion of lower symmetry was looked for, except any that an order of spins or orbitals brings, so the crystal may be unstable against one.", "The hull is built from a list of measured and predicted phases of these elements, in the same method. Most of those were relaxed by a learned potential and then loosely by DFT, which in a few left the potential's cell as it was.", "The formation energy leaves out zero-point energy, which matters with so much hydrogen, and in our tests those of compounds rich in N–H bonds lay 0.06 to 0.19 eV per atom below their measured enthalpies.", "The cohesive energy is relative to free atoms, and not to free molecules.", "An organic compound can lie far above the hull and still keep, since its bonds change only over high barriers.", "The groups are judged by their atoms' distances, and leave out bonds to metals.", "A label such as C1 counts that element's sites, in the structure's order.", "The formation energy is relative to graphite, H₂ molecules, O₂ molecules and N₂ molecules.", "Our list of phases has no other structure of this formula, so none was compared.", "In a crystal of molecules, the gap in r²SCAN+rVV10 was typically 35 to 45% narrower than by G₀W₀ in our tests."], "structure": {"cell": {"a": 8.68, "b": 19.217, "c": 6.824, "beta": 127.75}, "sites": [["C", "4a", 0, 0.0704, 0], ["C", "4a", -0.0019, 0.1262, 0.8448], ["C", "4a", 0.0063, 0.231, 0.5619], ["C", "4a", 0.0376, 0.3524, 0.4702], ["C", "4a", 0.0744, 0.1133, 0.7177], ["C", "4a", 0.0791, 0.1646, 0.5786], ["C", "4a", 0.0844, 0.3798, 0.7007], ["C", "4a", 0.4195, 0.3081, 0.3188], ["C", "4a", 0.4199, 0.2563, 0.1766], ["H", "4a", 0.0117, 0.4044, 0.0374], ["H", "4a", 0.0209, 0.2674, 0.2862], ["H", "4a", -0.0875, 0.0849, 0.059], ["H", "4a", 0.0568, 0.4853, 0.3978], ["H", "4a", 0.1489, 0.0601, 0.1659], ["H", "4a", 0.1362, 0.0627, 0.7334], ["H", "4a", 0.1452, 0.154, 0.4886], ["H", "4a", 0.1661, 0.348, 0.8675], ["H", "4a", 0.3505, 0.2976, 0.4053], ["H", "4a", 0.3502, 0.2068, 0.1521], ["H", "4a", 0.4412, 0.4782, 0.396], ["O", "4a", 0.093, 0.4641, 0.9265], ["O", "4a", 0.4777, 0.1328, 0.6042], ["N", "4a", 0.0222, 0.2825, 0.4292], ["N", "4a", 0.025, 0.398, 0.3207], ["N", "4a", 0.0314, 0.4421, 0.697]], "relaxed_in": "r²SCAN+rVV10", "before_relaxation": {"source": "a measured one from the Crystallography Open Database", "space_group": "Cc", "cell": {"a": 9.003, "b": 19.352, "c": 6.974, "beta": 126.6}, "sites": [["C", "4a", 0, 0.0725, 0], ["C", "4a", 0.0009, 0.1281, 0.8488], ["C", "4a", 0.01, 0.2318, 0.5742], ["C", "4a", 0.04, 0.3525, 0.4807], ["C", "4a", 0.0793, 0.1163, 0.7294], ["C", "4a", 0.0849, 0.1672, 0.5958], ["C", "4a", 0.087, 0.3804, 0.708], ["C", "4a", 0.4227, 0.308, 0.3205], ["C", "4a", 0.4246, 0.2566, 0.1836], ["H", "4a", 0.0135, 0.3966, 0.0592], ["H", "4a", 0.0212, 0.2692, 0.3235], ["H", "4a", 0.0447, 0.0913, 0.1531], ["H", "4a", 0.0545, 0.4943, 0.4102], ["H", "4a", 0.0787, 0.0351, 0.0211], ["H", "4a", 0.129, 0.0731, 0.7402], ["H", "4a", 0.1394, 0.1582, 0.5195], ["H", "4a", 0.156, 0.3548, 0.8484], ["H", "4a", 0.3672, 0.2991, 0.3955], ["H", "4a", 0.3685, 0.2142, 0.1651], ["H", "4a", 0.3762, 0.4443, 0.422], ["O", "4a", 0.0888, 0.461, 0.9304], ["O", "4a", 0.4827, 0.1348, 0.6258], ["N", "4a", 0.0236, 0.2833, 0.4423], ["N", "4a", 0.0279, 0.3976, 0.3362], ["N", "4a", 0.0299, 0.4402, 0.704]]}}, "values": {"formation_energy_eV_per_atom": -0.088, "energy_above_hull_meV_per_atom": 320, "cohesive_energy_eV_per_atom": 4.69, "band_gap_eV": 2.93, "gap_is_direct": false, "least_direct_gap_eV": 2.98, "density_g_per_cm3": 1.43, "volume_Å3_per_atom": 9.0, "magnetic_order": "none", "covalent_groups_of_non_metals_per_formula_unit": {"C9H11N3O2": 1}, "dimensions_of_bonding": 0, "is_polar": true, "nearest_neighbours_Å": {"H–O": 0.98, "H–N": 1.01, "C–H": 1.08, "C–N": 1.28, "C–C": 1.39}, "neighbours": {"C1": "3 H (2 at 1.09 and 1 at 1.10 Å) and 1 C at 1.50 Å", "C2": "3 C (1 at 1.39, 1 at 1.40 and 1 at 1.50 Å)", "C3": "2 C at 1.40 Å and 1 N at 1.40 Å", "C4": "2 N at 1.30 and 1.36 Å and 1 C at 1.46 Å", "C5, C6, C8 and C9": "1 H at 1.08 to 1.09 Å and 2 C at 1.39 to 1.40 Å (C–C–C 120 to 122°)", "C7": "1 H at 1.09 Å, 1 N at 1.28 Å and 1 C at 1.46 Å (N–C–C 117°)", "H1": "1 O at 0.98 Å, facing 1 O at 1.74 Å (O–H···O 174°)", "H2": "1 N at 1.01 Å, with 1 O to the side at 2.19 Å (N–H···O 101°)", "H3, H5, H6, H7, H8, H9, H10 and H11": "1 C at 1.08 to 1.10 Å", "H4": "1 O at 1.00 Å, facing 1 N at 1.73 Å (O–H···N 166°)", "O1 and O2": "1 H at 0.98 to 1.00 Å and 1 N at 1.38 to 1.40 Å", "N1": "1 H at 1.01 Å and 2 C at 1.36 and 1.40 Å (C–N–C 127°)", "N2 and N3": "1 C at 1.28 to 1.30 Å and 1 O at 1.38 to 1.40 Å (C–N–O 112°)"}, "lowest_mixture_of_other_formulas": [{"formula": "C", "share_of_atoms": 0.34}, {"formula": "NH3·H2O", "space_group": "Pbca", "share_of_atoms": 0.28, "formation_energy_eV_per_atom": -0.675}, {"formula": "NH4CH2O2N", "space_group": "Ibam", "share_of_atoms": 0.22, "formation_energy_eV_per_atom": -0.731, "structure_is_from": "the Materials Project"}, {"formula": "NH3", "space_group": "P2_13", "share_of_atoms": 0.16, "formation_energy_eV_per_atom": -0.365, "structure_is_from": "the Materials Project"}], "energy_above_that_mixture_meV_per_atom": 320}, "measured": ["The calculation began from the structure of COD 2216371 (Acta Crystallographica E, 2007, doi:10.1107/S1600536807058163)."], "notes_on_the_results": {"notes": ["Its volume ends 8% smaller than in the measured structure from which it began. The calculation leaves out thermal and zero-point expansion.", "The strongest bonds, judged by their lengths, form separate C₉H₁₁O₂N₃ groups, and the shortest contact between those is H–N at 1.73 Å. Between atoms other than H it is O–N at 2.72 Å.", "No moments survive from a start with parallel spins.", "The band gap is indirect, from the zone-boundary point k = (0, 1, 0) to the zone-boundary point k = (0.5, 0.5, −0.5). The least direct gap lies at a point near k = (0.04, 0.42, 0.19). Here k is in the reciprocal axes of the conventional cell."]}, "run_times": {"relaxation_and_ground_state": ["The learned potential PET-MAD, first guess at the structure, which DFT may not use (50 atoms): 39 s on 4 vCPUs (AMD EPYC).", "r²SCAN+rVV10 single point, 2 runs (50 atoms, 20 k-points, spin-polarised): 12 to 14 s each on 16 vCPUs (AMD EPYC).", "r²SCAN+rVV10 relaxation, 7 runs (50 atoms): from 11 s (24 k-points, 2 steps) to 39 s (20 k-points, 16 steps) on 16 vCPUs (AMD EPYC), summing to 2.6 min.", "r²SCAN+rVV10 single point with band energies, 2 runs (50 atoms, 24 k-points): 22 s (bands at 46 k-points) and 24 s (bands at 43 k-points) on 16 vCPUs (AMD EPYC).", "Together these used 64 vCPU-minutes."]}}